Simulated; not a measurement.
{"molecule": "RuCp(allyl)(CO)", "what": "The cross section and rate for the ionisation of (allyl)(carbonyl)(cyclopentadienyl)ruthenium by electrons, with its polarisability, in the gas", "formula": "C9H10ORu", "ligands": {"Cp": "cyclopentadienyl", "allyl": "allyl", "CO": "carbonyl"}, "about": "Each species is calculated as one molecule in vacuum, in its lowest form found. Molecules are chosen to fill series, and some have never been made.", "series": ["The ions of Ru(allyl)(CO)X, in the gas", "The ions of RuCp(CO)X, in the gas"], "method": {"structure": "The lowest form found of the neutral, a singlet, from starts that the learned potential OrbMol-v2 proposed. It was relaxed in ωB97X-D3(BJ), in PySCF.", "cross_section": "The binary-encounter-Bethe (BEB) model of Kim and Rudd (Phys. Rev. A 50, 3954), a formula with no fitted constant, on the binding and kinetic energies of Hartree–Fock orbitals from PySCF 2.15.1. Those are in def2-TZVP. The level with the largest share (53%) of the orbital that ωB97X-D3(BJ)'s ion lacks is moved to ωB97M-V's vertical ionisation energy, as is any that lies above that, and the others keep Hartree–Fock's energies, which are often too deep. The rates depend strongly on those levels, so they're rougher than the peak. It's the total over all the ions that a collision gives, but leaves out excitation followed by autoionisation. Orbitals of like energies are listed together. Atoms beyond Ne have that basis uncontracted, and SBKJC core potentials, after Huo and Kim (Chem. Phys. Lett. 319, 576). Ionisation from those cores is left out.", "on_G₀W₀'s_levels": "The same sum, on ωB97X-D3(BJ)'s orbitals in that basis, with their binding energies from PySCF's G₀W₀ (density-fitted, by analytic continuation), and with no level moved. Each estimates a band of the photoelectron spectrum, without spin–orbit coupling, though beyond about 20 eV a real band often breaks up into satellites. Levels that DFT puts deeper than 40 eV only keep DFT's energies, and are marked so. A level's make-up is Löwdin's, in the free atoms' orbitals.", "dipole_and_polarisability": "ωB97M-V without its VV10 term, in PySCF, with all electrons in x2c-TZVPPall and diffuse functions. The polarisability is the electronic part alone, from the dipole in small static fields."}, "checks_against_measurements": ["On 1 measured peak cross section of a transition metal's compound, BEB on Hartree–Fock's levels is off by 0.30 Å² (2.0%), but that is too few to judge. BEB on G₀W₀'s levels is off by 9.7%.", "The rates, and the cross sections away from the peak, aren't checked.", "On 23 measured first photoelectron bands of transition metals' compounds (mostly closed shells), G₀W₀ is off by a mean of 0.25 eV (2.6%) and at most 0.7 eV, which passes the limit of 5% that was set beforehand. Their deeper levels aren't checked.", "On 16 measured polarisabilities (of hydrides, halides, three metallocenes and OsO4), ωB97M-V is off by a mean of 0.31 Å³ (3.6%), which passes the limit of 6% that was set beforehand, as do its trends. It had no case like this one, so this counts as unchecked."], "vertical_ionisation_energy_eV": {"ωB97M-V": 7.71, "PBE0-D3(BJ)": 7.65, "r²SCAN-D4": 7.68, "B2GP-PLYP-D3(BJ)": 7.87}, "Hartree–Fock_orbitals_[binding_eV,kinetic_eV,electrons]": [[8.4, 33.4, 2], [9.3, 44.0, 2], [10.2, 53.4, 4, "moved to the ionisation energy"], [10.7, 55.7, 2], [10.8, 42.7, 2], [11.6, 35.7, 2], [14.2, 32.9, 4], [14.7, 35.9, 4], [14.9, 30.8, 2], [15.6, 34.0, 4], [15.9, 33.9, 2], [16.8, 49.8, 4], [17.4, 48.1, 2], [17.7, 30.8, 2], [19.8, 27.1, 2], [20.5, 36.5, 4], [20.8, 35.0, 2], [21.4, 63.6, 2], [24.8, 37.6, 2], [26.6, 41.4, 4], [29.2, 39.7, 2], [32.3, 38.7, 2], [40.2, 77.1, 2], [59.9, 59.6, 6], [87.3, 37.2, 2], [306.3, 436.0, 18], [561.3, 794.4, 2]], "BEB_cross_section_Å²": {"8 eV": 0.0952, "10 eV": 1.21, "12 eV": 2.76, "15 eV": 5.28, "20 eV": 10.4, "30 eV": 18.4, "50 eV": 25.2, "70 eV": 26.7, "100 eV": 26.2, "200 eV": 21.1, "500 eV": 12.5, "1000 eV": 7.62}, "its_peak": {"eV": 76, "Å²": 26.8}, "BEB_rate_coefficient_for_Maxwellian_electrons_m³_per_s": {"kT = 2 eV": {"value": 1.4e-15, "with_the_methods'_highest_and_lowest_ionisation_energies": [1.4e-15, 1.5e-15]}, "kT = 3 eV": {"value": 8.4e-15, "with_the_methods'_highest_and_lowest_ionisation_energies": [8.1e-15, 8.5e-15]}, "kT = 5 eV": {"value": 4.3e-14, "with_the_methods'_highest_and_lowest_ionisation_energies": [4.2e-14, 4.3e-14]}, "kT = 10 eV": {"value": 2e-13, "with_the_methods'_highest_and_lowest_ionisation_energies": [1.9e-13, 2e-13]}}, "on_G₀W₀'s_levels": {"G₀W₀_levels_[binding_eV,kinetic_eV,electrons,make-up]": [[7.8, 57.9, 2, "76% Ru 4d"], [7.9, 42.6, 2, "63% C 2p, 26% Ru 4d"], [8.5, 56.7, 2, "62% Ru 4d, 25% C 2p"], [8.7, 51.8, 2, "58% Ru 4d, 38% C 2p"], [9.7, 38.3, 2, "74% C 2p"], [10.3, 42.3, 2, "61% C 2p, 33% Ru 4d"], [10.8, 36.0, 2, "70% C 2p"], [12.9, 33.9, 4, "64% C 2p, 25% H 1s"], [13.5, 36.6, 6, "74% C 2p"], [13.9, 31.4, 2, "76% C 2p"], [14.3, 36.2, 4, "64% C 2p, 23% H 1s"], [14.9, 48.7, 4, "53% O 2p, 37% C 2p"], [14.9, 51.0, 2, "30% C 2p, 26% O 2p"], [16.0, 29.0, 2, "61% C 2p, 26% H 1s"], [17.9, 40.9, 4, "36% C 2p, 21% H 1s"], [18.3, 45.0, 2, "36% C 2p, 26% C 2s"], [18.4, 36.5, 4, "42% C 2p, 26% C 2s"], [21.4, 38.6, 2, "48% C 2s, 24% C 2p"], [22.9, 42.3, 4, "55% C 2s, 29% C 2p"], [24.8, 40.6, 2, "65% C 2s"], [27.2, 39.3, 2, "61% C 2s, 24% C 2p"], [33.6, 78.2, 2, "58% O 2s"], [52.9, 59.9, 6, "98% Ru 4p", "DFT's"], [76.4, 37.4, 2, "93% Ru 4s", "DFT's"], [280.3, 435.5, 18, "99% C 1s", "DFT's"], [524.3, 793.7, 2, "100% O 1s", "DFT's"]], "BEB_cross_section_Å²": {"8 eV": 0.0431, "10 eV": 1.16, "12 eV": 2.92, "15 eV": 6.08, "20 eV": 12.4, "30 eV": 21.4, "50 eV": 28.7, "70 eV": 30.2, "100 eV": 29.4, "200 eV": 23.4, "500 eV": 13.8, "1000 eV": 8.4}, "its_peak": {"eV": 74, "Å²": 30.2}, "BEB_rate_coefficient_for_Maxwellian_electrons_m³_per_s": {"kT = 2 eV": 1.5e-15, "kT = 3 eV": 9.3e-15, "kT = 5 eV": 4.9e-14, "kT = 10 eV": 2.3e-13}, "agreement": "Its first level, at 7.79 eV, is 1% above ωB97M-V's vertical ionisation energy without its spin–orbit shift. Its peak is 13% above that on Hartree–Fock's levels, and its rate at kT = 3 eV is 11% above theirs."}, "in_ωB97M-V": {"dipole_moment_D": 2.48, "mean_polarisability_Å³": 19.8}, "atoms_in_ωB97X-D3(BJ)_Å": "Ru 0.000 0.000 0.000; C -0.229 1.170 -1.884; C 0.382 1.981 -0.890; C -0.552 2.126 0.202; C -1.729 1.401 -0.132; C -1.530 0.801 -1.415; H 0.219 0.874 -2.832; H 1.370 2.436 -0.953; H -0.394 2.710 1.107; H -2.621 1.314 0.487; H -2.256 0.194 -1.956; C -0.842 -1.653 1.137; C -0.585 -2.010 -0.218; C 0.739 -1.910 -0.736; H -0.158 -1.980 1.926; H -1.887 -1.580 1.454; H -1.425 -2.112 -0.913; H 1.585 -2.265 -0.141; H 0.872 -2.027 -1.816; C 1.417 -0.044 1.200; O 2.298 -0.044 1.940", "run_times": ["ωB97X-D3(BJ) relaxations of a neutral species, with its vibrations, and its single points in four functionals and with spin–orbit coupling, and its ions at that structure, its Hartree–Fock orbitals and its dipole in small fields, in PySCF (21 atoms): 925 s on 16 vCPUs (AMD EPYC).", "ωB97X-D3(BJ) single points of a neutral and its cation, with the neutral's Hartree–Fock orbitals and G0W0 levels, in PySCF (21 atoms): 329 s on 16 vCPUs (AMD EPYC)."]}